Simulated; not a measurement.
{"formula": "CuPdAsO6", "space_group": "P-31c", "property": "magnetocrystalline anisotropy and orbital moments", "method": {"name": "r²SCAN with spin–orbit coupling, by second variation with a local stand-in for r²SCAN's exchange–correlation kernel in the spins' response", "program": "dft", "known_error": "On 20 ferromagnetic metals in our tests, given their measured structures and orders, it had the measured easy direction for 15 and the anisotropy constant within a factor of two for 10, but another order can reverse its sign."}, "notes": ["These values belong to the calculated collinear order, which may well not be the real one, and another order would have others.", "The finest k-mesh has 2,560 points, with 106 empty bands and a smearing of 0.1 eV.", "The remaining notes are on the crystal's structure and ground state.", "r²SCAN binds monovalent Cu in oxides too weakly against divalent Cu and the metal, by about 0.1 eV for each Cu atom in our test against measurement. So it makes Cu₂O unstable against CuO and Cu, though the real one is stable.", "Without a U, r²SCAN can turn an insulating oxide or halide with moments into a metal.", "r²SCAN can give a metal moments that are too large, or that the real one lacks, and can choose the wrong order."], "structure": {"cell": {"a": 4.915, "c": 8.558}, "sites": [["Cu", "2b", 0, 0, 0], ["Pd", "2c", "1/3", "2/3", 0.25], ["As", "2d", "2/3", "1/3", 0.25], ["O", "12i", 0.0207, 0.3612, 0.6293]], "relaxed_in": "r²SCAN", "starting_structure": "a calculated one from the Alexandria database"}, "values": {"anisotropy_constant_MJ_per_m3": null}, "ground_state": {"method": "r²SCAN", "program": "dft", "energy_above_hull_meV_per_atom": 81, "magnetic_order": "ferromagnetic"}, "notes_on_the_results": {"notes": ["None of the figures below is given as a value, since it is an oxide or a halide that comes out as a metal, which is often false and then spoils the anisotropy.", "Spin–orbit coupling is added to the collinear state by second variation. In r²SCAN the spin moments within atomic spheres are Cu 0.91, Pd 0.10, O 0.15 μB. The net spin moment gives μ₀M = 0.26 T.", "The spins come out lying in the plane at right angles to c. Along c they cost 0.0074 meV per magnetic atom more, so K = −0.013 MJ/m³, to within about 0.042 from the k-points and their smearing.", "Orbital moments within atomic spheres, in second variation, with the spins along c and then along [1 −1 0], and positive where parallel to the atom's spin: Cu 0.069 and 0.069; Pd 0.006 and 0.005 μB."]}, "run_times": {"this_property": ["r²SCAN single point with force-theorem magnetic anisotropy, 2 runs (18 atoms, 320 k-points, spin-polarised): 39 s and 1.8 min (2,560-point k-mesh for the non-self-consistent bands) on 16 vCPUs (AMD EPYC).", "pymatgen, Ewald sums of magnetic dipoles: 1 s on 4 vCPUs (AMD EPYC).", "Together these used 40 vCPU-minutes."]}}